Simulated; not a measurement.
{"formula": "LaNi2Au", "space_group": "Pmma", "property": "optical response and colour of a metal", "method": {"name": "r²SCAN", "program": "dft", "known_error": "In our tests on 21 metals, its reflectance near 633 nm missed the measured one by 4 percentage points in the median, but by 19 to 28 in copper, TiN and AuAl₂, and in an earlier test by 38 in VN."}, "notes": ["The spectrum is that of independent particles, without local fields or spin–orbit coupling. The free electrons' damping isn't calculated, but taken as 0.1 eV. The transitions between bands are smeared by 0.1 eV, and their lifetimes, which would smooth peaks and dips, are left out.", "A reflectance is a flat surface's at normal incidence, and the colour is that of its mirror reflection in daylight. They and ε are means over polarisations. The film is free-standing and has that mean ε, and the sunlight is AM1.5G. The sphere is far smaller than the wavelength, and a value for a range is a mean over photon energy.", "r²SCAN puts the filled d bands of Au too high, so any transitions from them begin too low, in a true metal by some tenths of an eV. r²SCAN misplaces the f levels of La, so the transitions from or to them are unreliable.", "The lowest plasmon is taken as the first energy at which ε₁ rises through zero with an ε₂ under 2, or under 5 if that zero is sharp. The strongest peak of energy loss can lie far higher. Over 8 eV ε₁ often grazes zero, so the plasmon can be many eV wide, and another zero could have counted. Its energy hasn't been tested against measurement."], "structure": {"cell": {"a": 4.967, "b": 4.069, "c": 7.057}, "sites": [["La", "2e", 0.25, 0, 0.2971], ["Ni", "2b", 0, 0.5, 0], ["Ni", "2e", 0.25, 0, 0.9178], ["Au", "2f", 0.25, 0.5, 0.6634]], "relaxed_in": "r²SCAN", "starting_structure": "a guess, made by putting other elements into another crystal's structure, and relaxing or resizing it with learned potentials"}, "values": {"unscreened_plasma_energy_of_free_electrons_eV": 3.29, "least_unscreened_plasma_energy_over_polarisations_eV": 3.24, "polarisation_of_plasmon_and_onset": "none, as they are those of the mean ε", "lowest_plasmon_eV": 11.57, "interband_onset_eV": null, "reflectance_percent": {"450 nm": 52, "550 nm": 54, "633 nm": 54, "650 nm": 55}, "permittivity_at_633_nm": {"ε1": -1.6, "ε2": 19}, "interband_ε2": {"0.5 eV": 68, "0.75 eV": 53, "1 eV": 39, "1.25 eV": 27, "1.5 eV": 23, "2 eV": 18, "3 eV": 12, "5 eV": 7.4}, "plasmonic_quality_−ε1/ε2_at_633_nm": 0.09, "colour_CIELAB": {"L*": 78, "a*": -1, "b*": 2, "C*": 2}, "sunlight_absorbed_by_an_opaque_piece_percent": 41, "daylight_through_a_10_nm_film_percent": 24, "width_of_hyperbolic_range_eV": 0.0, "absorption_of_a_small_sphere_in_water_um2_per_um3": {"400 to 700 nm": 18, "700 to 1350 nm": 5.6}, "mean_interband_ε2_from_800_to_2500_nm": 40}, "ground_state": {"method": "r²SCAN", "program": "dft", "energy_above_hull_meV_per_atom": 0, "magnetic_order": "none"}, "notes_on_the_results": {"notes": ["The free electrons' plasma energy is 3.29 eV (3.3 along a, 3.3 along b and 3.2 along c). With the transitions between bands, the lowest plasmon lies at 11.57 eV, where the mean ε₁ rises through zero and ε₂, with the free electrons' part, is 1.3.", "The mean ε₂ of the transitions between bands is already over 1 at 0.3 eV, the lowest energy that is looked at, so no onset is given. A clear window, in which it stays under 1 just above the plasmon, is looked for only where the plasmon lies under 5 eV.", "At 633 nm, by axis, ε is −5.2 + 19i along a, −0.72 + 14i along b and 1.1 + 23i along c. Depending on the polarisation, it reflects 59% along a, 49% along b and 55% along c, a contrast of 10 points.", "The absorption of a small sphere of it in water has no strong, clear peak between 0.5 and 5 eV, but rises to 63 μm² per μm³ by 5 eV. The sphere's plasmon needs ε₁ near −3.5 and a small ε₂.", "From 1.58 eV to 2.33 eV, ε₁ is negative for one polarisation and positive for another, and that is the widest of several such stretches. But to count as hyperbolic it has to be larger in size than ε₂ in both, and no such range is 0.05 eV wide. Within that stretch it comes nearest at 2.12 eV, where ε is −5.0 + 16i along a, 1.6 + 15i along b and 1.2 + 24i along c."]}, "run_times": {"this_property": ["r²SCAN single point with independent-particle optics (8 atoms, 420 k-points, 87 empty bands, k·p interpolation between the k-points): 38 min on 4 vCPUs (AMD EPYC)."]}}